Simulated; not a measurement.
{"formula": "Li3Y2PuS6", "space_group": "C2/m", "property": "Bader charges", "method": {"name": "r²SCAN, with Bader's analysis of the density", "program": "our DFT code", "known_error": "In our tests on over 100 crystals, our DFT code's and VASP's mean charges of an element differed by 0.01 e in the median, and by about 0.3 e at most, in perchlorates, where our DFT code's match a calculation with all the electrons."}, "notes": ["A Bader charge is not an oxidation state: in a salt it's usually smaller, and in an alloy it also counts how the atoms share the space.", "Our own script averages the atoms' charges, and gives any maximum of the density on a bond between two like atoms of a non-metal or metalloid to those atoms.", "The values leave out spin–orbit coupling.", "The remaining notes are on the crystal's structure and ground state.", "A partly filled 5f shell has several states in r²SCAN, and a calculation can end in one that is up to 0.1 eV per atom above the lowest, with another gap and another ranking of the magnetic orders.", "r²SCAN puts the filled 5f levels of plutonium too high and the empty ones too low, so the real gap may be much wider than r²SCAN's.", "With spin–orbit coupling a gap in r²SCAN is usually too narrow, so it needn't be nearer the real one than the gap without.", "r²SCAN can choose the wrong magnetic order, or give one to a crystal that really has none."], "caution": "The crystal's structure or ground state is in some doubt; see the notes after the results.", "structure": {"cell": {"a": 6.848, "b": 11.825, "c": 6.571, "beta": 110.21}, "sites": [["Li", "2a", 0, 0, 0], ["Li", "4g", 0, 0.3296, 0], ["Y", "4h", 0, 0.1663, 0.5], ["Pu", "2d", 0, 0.5, 0.5], ["S", "4i", 0.2444, 0, 0.7512], ["S", "8j", 0.2472, 0.1693, 0.2498]], "relaxed_in": "r²SCAN", "starting_structure": "a calculated one from the Alexandria database"}, "values": {"mean_charges_e": {"Li": 0.91, "Y": 2.02, "Pu": 1.81, "S": -1.43}, "mean_basin_volumes_Å3": {"Li": 4.0, "Y": 14.2, "Pu": 19.9, "S": 31.6}}, "ground_state": {"method": "r²SCAN", "program": "our DFT code", "energy_above_hull_meV_per_atom": 6, "magnetic_order": "ferromagnetic", "kind_of_order_is_decided_in_this_method": false}, "notes_on_the_results": {"notes": ["The remaining notes are on the crystal's structure and ground state.", "The ground state's moments on plutonium are the spins alone, without the orbital moments that spin–orbit coupling brings. The real moments on plutonium, and their order, may be quite different, or they may vanish.", "The magnetic order is undecided, since the lowest states are too close to rank with confidence."]}, "run_times": {"this_property": ["Our DFT code, r²SCAN single point with Bader charges (12 atoms, 192 k-points, spin-polarised): 45 s on 16 vCPUs (Intel Xeon)."]}}